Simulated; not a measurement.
{"formula": "AcHF4", "space_group": "Cmcm", "property": "band gap", "method": {"name": "HSE06, without phonons or spin–orbit coupling, but for the values that name the coupling", "program": "dft"}, "notes": ["The change that spin–orbit coupling makes to the gap is from HSE06 made self-consistent with it."], "structure": {"cell": {"a": 4.053, "b": 12.926, "c": 7.344}, "sites": [["Ac", "4c", 0, 0.2283, 0.25], ["H", "4c", 0, 0.9558, 0.25], ["F", "4c", 0, 0.0363, 0.25], ["F", "4c", 0, 0.8588, 0.25], ["F", "8f", 0, 0.3184, 0.5532]], "relaxed_in": "r²SCAN", "starting_structure": "a calculated one from the Alexandria database"}, "values": {"band_gap_eV": 9.27, "gap_type": "direct", "valence_top_at": "Γ", "conduction_bottom_at": "Γ", "least_direct_gap_eV": 9.27, "band_gap_with_spin_orbit_eV": 9.08, "least_direct_gap_with_spin_orbit_eV": 9.08}, "ground_state": {"method": "r²SCAN", "program": "dft", "energy_above_hull_meV_per_atom": 67, "band_gap_eV": 8.03, "band_gap_with_spin_orbit_eV": 7.89, "magnetic_order": "none"}, "notes_on_the_results": {"notes": ["The remaining notes are on the crystal's structure and ground state.", "The crystal's relaxation began in space group P2_1/m with 12 atoms in the primitive cell, and ended within 0.03 Å of the higher symmetry of space group Cmcm."], "on_the_method": {"known_error": "In our tests on 19 halides to which it gave over 6 eV, HSE06 was 2 eV narrower than the measured gap on average."}}, "run_times": {"this_property": ["HSE06 single point with band energies, 2 runs (12 atoms): 6 s (24 k-points, bands at 1 k-point) and 17 s (45 k-points, bands at 8 k-points) on 16 vCPUs.", "HSE06+SOC single point with band energies (12 atoms, 24 k-points, bands at 1 k-point): 4.1 min on 32 vCPUs (Intel Xeon).", "Together these used 2.3 vCPU-hours."]}}